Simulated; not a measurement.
{"formula": "BiMnO3", "space_group": "Pnma", "property": "vacancy", "of": {"defect": "O vacancy", "site": ["O", "8d", 0.2116, 0.5457, 0.6713], "charge": 0}, "method": {"name": "r²SCAN+U (U = 1.7 eV on Mn) supercell, relaxed in a fixed cell", "program": "dft", "known_error": ""}, "notes": ["It is in a ferromagnetic supercell of 80 atoms that repeats every 11.0 Å.", "With a U, the energy of elemental O has a shift that is fitted to measured formation enthalpies.", "In the compound the chemical potential of O is at most its element's, and wherever it is lower, the vacancy costs less by as much.", "Only the neutral defect was calculated, though in a crystal with a gap a charged one may cost less.", "An element's sites are numbered in the order in which the structure lists them.", "The values leave out spin–orbit coupling.", "The remaining notes are on the crystal's structure and ground state.", "In our tests on oxides, the gap in r²SCAN with a U missed measured ones by 0.5 eV on average, and was about as often too wide as too narrow.", "r²SCAN+U can choose the wrong magnetic order, or give one to a crystal that really has none."], "structure": {"cell": {"a": 5.671, "b": 7.669, "c": 5.569}, "sites": [["Bi", "4c", 0.0389, 0.25, 0.4972], ["Mn", "4a", 0, 0, 0], ["O", "4c", 0.4715, 0.25, 0.6014], ["O", "8d", 0.2116, 0.5457, 0.6713]], "relaxed_in": "r²SCAN+U (U = 1.7 eV on Mn)", "starting_structure": "a calculated one from the Materials Project"}, "values": {"formation_energy_with_its_atom_put_in_its_element_eV": 2.65, "element_as": "O₂'s fitted energy", "change_of_net_moment_muB": 2.0}, "ground_state": {"method": "r²SCAN+U", "program": "dft", "energy_above_hull_meV_per_atom": 32, "magnetic_order": "ferromagnetic"}, "notes_on_the_results": {"notes": ["Of the sites that DFT relaxed, the cheapest is O2.", "Relaxing moves the nearest atoms: 2 Mn by 0.06 Å outwards on average. The distances that shorten by 0.4 Å or more, to under 3.6 Å, are 1 Bi–O from 2.65 to 2.22 Å and 6 Bi–O from 2.78 to 2.31 Å.", "The crystal's gap in r²SCAN+U is 0.42 eV, and the vacancy leaves 2.0 electrons in it, about 0.3 eV above the valence band (from 0.1 to 0.7 eV in this cell). In so small a cell, the vacancy's energy can lie 0.5 eV from a lone one's.", "Taken as a simple anion's, the vacancy frees two electrons. A U can hold them on single atoms, so relaxations were started with them on chosen atoms, and with none chosen. In the lowest, they go partly to 1 Mn at 1.9 Å from the empty site. The moment within that atom's sphere is 3.9 μB, against 3.4 in the crystal. Of the four starts, two ended in that state. The start on 1 Mn at 1.9 Å and 1 Mn at 2.2 Å ended with them partly on 1 Mn at 1.9 Å and 1 Mn at 5.4 Å, 0.10 eV higher. The start with none chosen ended with them partly on 1 Mn at 1.9 Å and 1 Mn at 3.9 Å, at about the same energy. Other placements may be lower.", "A learned potential (PET-OMat) gave DFT its first guesses, and found no other low minimum by pushing the atoms around this vacancy. Also relaxed: O1, 0.06 eV higher (its largest move is O's 0.56 Å, its shortest new contact is Bi–O at 2.18 Å and its highest filled level lies about 0.4 eV above the valence band).", "The remaining notes are on the crystal's structure and ground state.", "Another structure of this formula, one from the Materials Project in space group C2/c, lies 11 meV per atom below the crystal."]}, "run_times": {"this_property": ["The learned potential PET-OMat, relaxations of a supercell with a vacancy (79 atoms, 2 defect positions): 69 s on 16 vCPUs (AMD EPYC).", "r²SCAN+U relaxation in a fixed cell, 9 runs (2×2×2 k-mesh, spin-polarised): from 1.8 min (79 atoms, 9 steps) to 5.6 min (79 atoms, 10 steps) on 16 vCPUs (Intel Xeon), summing to 34 min.", "r²SCAN+U single point (20 atoms, 32 k-points, spin-polarised): 22 s on 4 vCPUs (Intel Xeon).", "r²SCAN+U single point, 4 runs (spin-polarised): from 45 s (20 atoms, 192 k-points) to 7.7 min (79 atoms, 48 k-points) on 16 vCPUs (Intel Xeon), summing to 20 min.", "Together these used 15 vCPU-hours.", "Its runs, timed or not, include those on the perfect crystal, but not any shared ones behind its element's energy."]}}